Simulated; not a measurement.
{"formula": "Nd3NiGaS7", "space_group": "P6_3", "property": "surface energy and band edges", "of": {"face": "(1 0 -1 1)", "terminations": ["half a plane of S, with S at 0.17 Å beneath it as cut", "half a plane of S, with Nd at 0.38 Å beneath it as cut"]}, "method": {"name": "r²SCAN on a slab", "program": "our DFT code"}, "notes": ["The cut leaves half of one plane on each side, and a face that ends in a whole plane can have very different values.", "The cut breaks 9.6 Nd–S (2.84 to 3.09 Å), 2.9 Ni–S (2.53 Å) and 1.0 Ga–S (2.24 Å) bonds per nm², for the two new faces together.", "The slab's two sides differ, so its energy and stress are their means, and any pair of numbers is in the order of the terminations.", "The slab is bare and stoichiometric. A learned potential (PET-OMat) chose its cut.", "The remaining notes are on the crystal's structure and ground state.", "Nd is calculated as trivalent, with its 4f electrons held in the core, so their moment and levels are left out. Its PAW file is pslibrary's, regenerated with an added f projector that was set by agreement with VASP.", "r²SCAN can choose the wrong magnetic order, or give one to a crystal that really has none."], "caution": "Some of these results are doubtful; see the notes after them.", "values": {"mean_surface_energy_J_per_m2": null, "ionisation_energy_eV": null, "electron_affinity_eV": null}, "structure": {"cell": {"a": 9.881, "c": 6.208}, "sites": [["Nd", "6c", 0.1554, 0.3757, 0], ["Ni", "2a", 0, 0, 0.3222], ["Ga", "2b", "1/3", "2/3", 0.4235], ["S", "2b", "1/3", "2/3", 0.7846], ["S", "6c", 0.0915, 0.5686, 0.2765], ["S", "6c", 0.0962, 0.2265, 0.5836]], "relaxed_in": "r²SCAN", "starting_structure": "a calculated one from the Materials Project", "slab": {"atoms": 96, "thickness_A": 20.1, "surface_cell": {"a": 9.88, "b": 11.67, "gamma": 65.0}}}, "ground_state": {"method": "r²SCAN", "program": "our DFT code", "energy_above_hull_meV_per_atom": 0, "magnetic_order_without_4f_moments": "antiferromagnetic"}, "notes_on_the_results": {"notes": ["Those differ slightly, which adds to the error of any difference between the runs, and can by itself fail a check.", "As cut, the slab has an electric field inside, from a polar cut or from charge that passes between its sides, and it wasn't relaxed. Another termination of this face needn't have one. Such a field tilts a slab's levels, and makes its energy depend on its thickness. So its figures are unreliable, and none is given as a value.", "The remaining notes are on the crystal's structure and ground state.", "Without a U, the gap in r²SCAN of a compound with moments on an open d shell can be several times too narrow."], "on_the_method": {"known_error": "None applies, since it gives no value."}}, "run_times": {"this_property": ["The learned potential PET-OMat, first guess at the structure, which DFT may not use (24 atoms): 11 s on 4 vCPUs (AMD EPYC).", "The learned potential PET-OMat, screening and relaxations of candidate slabs, 5 runs: from 62 s (at most 96 atoms, 1 face) to 4.8 min (at most 96 atoms, 12 faces) on 16 vCPUs, summing to 11 min.", "Our DFT code, r²SCAN relaxation in a fixed cell, 5 runs (spin-polarised, cell with vacuum): from 67 s (48 atoms, 6 k-points, 7 steps) to 4.7 min (72 atoms, 12 k-points, 6 steps) on 16 vCPUs (AMD EPYC), summing to 13 min.", "Our DFT code, r²SCAN single point, 25 runs (spin-polarised): from 20 s (24 atoms, 36 k-points) to 25 min (96 atoms, 30 k-points, cell with vacuum) on 16 vCPUs (AMD EPYC), summing to 94 min.", "Our DFT code, r²SCAN single point (120 atoms, 25 k-points, spin-polarised, cell with vacuum): 20 min on 32 vCPUs (AMD EPYC).", "Our DFT code, r²SCAN single point with band energies, 4 runs (spin-polarised): from 23 s (24 atoms, 36 k-points, bands at 1 k-point) to 6.2 min (72 atoms, 12 k-points, bands at 17 k-points, cell with vacuum) on 16 vCPUs (AMD EPYC), summing to 17 min.", "Our DFT code, HSE06 single point with band energies (24 atoms, 36 k-points, bands at 2 k-points, spin-polarised): 9.3 min on 32 vCPUs (AMD EPYC).", "Our DFT code, HSE06 single point, unfinished, 2 runs (48 atoms, spin-polarised, cell with vacuum): 6.0 h (6 k-points) and 6.0 h (4 k-points) on 16 vCPUs (AMD EPYC).", "Our DFT code, HSE06 single point, unfinished (48 atoms, 9 k-points, spin-polarised, cell with vacuum): 5.0 h on 32 vCPUs (AMD EPYC).", "Our DFT code, r²SCAN single point, 2 runs (72 atoms, spin-polarised, cell with vacuum): 7.9 min (9 k-points) and 21 min (36 k-points) on 16 vCPUs (AMD EPYC).", "Our DFT code, r²SCAN relaxation in a fixed cell, 2 runs (spin-polarised, cell with vacuum, 6 steps): 5.9 min (48 atoms, 4 k-points) and 22 min (72 atoms, 9 k-points) on 16 vCPUs (AMD EPYC).", "Together these used 419 vCPU-hours.", "These runs were for 8 cuts of its faces together."]}}